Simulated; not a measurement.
{"defect": "N in place of O", "place": "1.1 Å from the electrode's outer plane at interface 1", "stack": "amorphous Al₂O₃ between Mo(110) electrodes", "series": ["N in place of O, in a stack of amorphous Al₂O₃ between Mo(110) electrodes, by its depth", "Impurities in place of O at interface 1, in a stack of amorphous Al₂O₃ between Mo(110) electrodes, by the element", "N in place of O at the interface, for amorphous Al₂O₃ between electrodes, by the electrode"], "model": "The clean cell has 245 atoms and an area of 112 Å², with sides of 10.3 and 10.9 Å. It repeats the electrode and the oxide with no vacuum, so it's a shorted capacitor with two interfaces, whose outer planes of metal are 18.4 Å apart. The electrode is 5 atomic planes of bcc Mo(110). It has r²SCAN's lattice. The oxide has its exact formula, with no further oxygen for the electrode. So thin a glass lies partly in layers along the electrodes. The learned potential PET-MAD melted the oxide and cooled it over 19 ps to its bulk's density, with springs that kept the electrode whole and the layers from mixing. r²SCAN took the lowest of 3 such stacks, moved oxygen between its faces and its middle to let out a frozen charge, tried 56 local disturbances on it (none of the last round lowered it by over 0.06 eV), and relaxed its atoms and period. It is one model, and a real interface has many structures. A barrier comes from a straight line through the oxide's inner potentials, extended towards the metal, though in a glass they can bend. ", "method": "Plane-wave PAW DFT, with waves that fade out about a cutoff of 510 eV and end at 561, a shifted 2×2×1 k-mesh and 0.2 eV of Gaussian smearing, extrapolated to none. The meta-GGA r²SCAN relaxed all the atoms. The screened hybrid HSE06, the meta-GGA LAK and the GGA PBEsol are single points on its structures. Each functional's last run had a search for lower electronic states, and a free spin unless a note says otherwise. A hybrid gives the oxide the widest gap of these, and is the least suited to the metal. The learned potential PET-MAD relaxed 15 starts at this site. r²SCAN relaxed 3 of the resulting forms. Before r²SCAN's lowest form was chosen, another learned potential relaxed 64 distortions of the best so far, and r²SCAN relaxed 2 of the new forms that it gave. The lattice is the clean stack's. Every formation energy includes r²SCAN's step to a 4×4×1 mesh, which is +0.00 eV. The oxide's band edges are its bulk's in the same functional, lined up by the potential at its inner atoms. A glass's lie in the tails of its bands. The cell is neutral, so any charge on the defect comes from the electrodes, whose Fermi level sets it. Every value is for this cell's 8.9 × 10¹³ defects per cm², with no correction to a lone defect. Inside the oxide that density favours smaller charges, lowers a positive defect's levels and raises a negative one's. No value has vibrations or temperature.", "known_errors": "Against 10 measured barriers for electrons, in stacks with stoichiometric interfaces, HSE06 was 1.34 eV off on average (42% of their size), mostly too low. That failed our check, as it did no better between like cases than predicting no change. Against 8 measured barriers for electrons, in stacks with oxidised interfaces, HSE06 was 0.80 eV off on average (25% of their size), mostly too low. That failed our check, as it did no better between like cases than predicting no change. A defect's shift of the barrier had the measured sign in 9 of 9 cases in HSE06, as a median over sites, though 7 of those medians were under 0.1 eV. No formation energy or size of a shift was checked. Where this model's barriers differ from a real gate's, a defect inside the oxide can take another charge there, and its energy differs by about its charge times that. In r²SCAN, doubling the cell's area (at one k-point) lowered the formation energies of charged defects inside the oxide by 0.07 to 0.21 eV in HfO₂ (four cases, averaging 3.5% of their mean size) and by 0.4 to 0.5 eV in SiO₂ (three, 23%). It moved two in amorphous Al₂O₃ by −0.1 and +0.7 eV, the second of which had rebuilt the small cell's glass, and two at an interface by up to 0.06 eV. A harder search, from other random starts, agreed within 0.02 eV in 22 of 23 sampled cases, and lowered one O vacancy in a glass by 1.4 eV (23%). Both used only PET-MAD. Further starts from another learned potential lowered 5 of 50 cases by over 0.1 eV, by a median of 0.4 eV (19%) and up to 4.8, and the method says whether this case had those. No search annealed, so a lower form can still be missed, above all in a glass.", "notes": ["In LAK the program warned that some Bader basins are unstable, as they can be in a metal, so those atoms' charges are less sure."], "conventions": "A formation energy exchanges atoms with N₂ molecules and O₂ molecules. Edges and peaks count from the Fermi level, and the near atoms' places from the defect, with z rising through the oxide from interface 1 to 2. The barrier runs from the Fermi level to the oxide's conduction edge. The bands' shift fades towards a far electrode because the two are shorted. The barrier's shift follows that of the bands back to the nearer interface, and a positive one raises the electrode's effective work function. A peak is one in the density of Kohn–Sham states on the oxide's atoms near the defect, between −5 and +2.8 eV, and isn't a charge transition level. An orbital of both spins that lay wholly on those atoms would count as two states.", "the_site_in_the_clean_stack_in_r²SCAN": [{"atom": "O181", "bonds_angstrom": ["Al 1.80", "Mo 2.03", "Mo 2.04", "Mo 2.12"], "bader_charge": -1.36}], "formation_energy_eV": {"HSE06": 2.51, "LAK": 2.65, "r²SCAN": 2.52, "PBEsol": 2.29}, "electron_barrier_of_the_clean_interface_eV": {"HSE06": 1.88, "LAK": 1.63, "r²SCAN": 1.53, "PBEsol": 1.1}, "shift_of_that_barrier_eV": {"HSE06": 0.0, "LAK": -0.01, "r²SCAN": 0.0, "PBEsol": 0.0}, "agreement_of_the_functionals": {"formation_energy": "the same sign in all, with a spread of 0.36 eV, or 14% of its mean size", "shift_of_the_barrier": "within 0.02 eV of zero in all, with a spread of 0.01 eV"}, "relaxed_structure": {"r²SCAN": {"bonds_angstrom": {"N246": {"Al243": 1.84, "Mo75": 1.99, "Mo72": 2.01, "Mo68": 2.03}}, "largest_move_of_a_host_atom_angstrom": {"within 5 Å": 0.14, "beyond": 0.09}, "near_atoms_angstrom": {"N246": [0.0, 0.0, 0.0], "Al243": [-0.23, 0.41, 1.78], "Mo75": [1.59, 0.55, -1.06], "Mo72": [-0.83, -1.51, -1.04], "Mo68": [-1.17, 1.29, -1.05], "O133": [-1.66, 1.36, 1.28], "O201": [0.95, -1.56, 1.99], "O169": [2.68, -0.6, 0.33], "O196": [1.4, 1.06, 2.21], "Mo79": [2.02, -2.2, -1.13], "Al238": [2.44, -0.46, 2.23], "Al199": [-2.16, -2.26, 1.18], "Mo55": [0.41, -0.48, -3.29], "Al136": [0.71, -3.18, 1.13], "O206": [-0.84, -0.15, 3.4], "Mo71": [1.36, 3.19, -1.3], "Mo73": [-3.42, -0.88, -1.13]}}}, "other_minima_without_the_electronic_search": {"r²SCAN": [{"eV_higher": 0.37, "bonded_to": "three Mo and two Al"}, {"eV_higher": 0.76, "bonded_to": "three Mo and one Al"}, {"eV_higher": 1.14, "bonded_to": "five Mo"}]}, "electrons": {"HSE06": {"oxide_edges_nearest_the_defect_in_the_clean_stack_eV": {"valence": -3.56, "conduction": 1.88}, "those_edges_as_the_layer_of_defects_shifts_them_eV": {"valence": -3.54, "conduction": 1.89}, "peaks_that_it_adds_in_that_gap": "none found", "bader_electrons_gained_by_the_electrode": -0.25, "bader_charges": {"N246": -1.62, "Al243": 2.56, "Mo75": 0.67, "Mo72": 0.09, "Mo68": 0.52}, "their_changes_from_the_clean_stack": {"Al243": -0.02, "Mo75": 0.07, "Mo72": 0.16, "Mo68": 0.05}, "spin_on_the_near_atoms_muB": 0.0, "shift_of_the_oxide's_bands_eV_by_distance_from_that_interface": {"4 Å": 0.02, "7 Å": 0.0, "10 Å": -0.01, "12 Å": -0.01, "15 Å": 0.0}}, "LAK": {"oxide_edges_nearest_the_defect_in_the_clean_stack_eV": {"valence": -2.86, "conduction": 1.63}, "those_edges_as_the_layer_of_defects_shifts_them_eV": {"valence": -2.84, "conduction": 1.64}, "peaks_that_it_adds_in_that_gap": "none found", "bader_electrons_gained_by_the_electrode": -0.3, "bader_charges": {"N246": -1.64, "Al243": 2.58, "Mo75": 0.67, "Mo72": 0.17, "Mo68": 0.53}, "their_changes_from_the_clean_stack": {"Al243": -0.01, "Mo75": 0.08, "Mo72": 0.17, "Mo68": 0.06}, "spin_on_the_near_atoms_muB": 0.0, "shift_of_the_oxide's_bands_eV_by_distance_from_that_interface": {"4 Å": 0.01, "7 Å": 0.0, "10 Å": -0.01, "12 Å": -0.01, "15 Å": 0.0}}, "r²SCAN": {"oxide_edges_nearest_the_defect_in_the_clean_stack_eV": {"valence": -2.84, "conduction": 1.53}, "those_edges_as_the_layer_of_defects_shifts_them_eV": {"valence": -2.82, "conduction": 1.55}, "peaks_that_it_adds_in_that_gap": "none found", "bader_electrons_gained_by_the_electrode": -0.26, "bader_charges": {"N246": -1.6, "Al243": 2.57, "Mo75": 0.67, "Mo72": 0.11, "Mo68": 0.52}, "their_changes_from_the_clean_stack": {"Al243": -0.02, "Mo75": 0.07, "Mo72": 0.17, "Mo68": 0.05}, "spin_on_the_near_atoms_muB": 0.0, "shift_of_the_oxide's_bands_eV_by_distance_from_that_interface": {"4 Å": 0.01, "7 Å": 0.0, "10 Å": -0.01, "12 Å": -0.01, "15 Å": 0.0}}, "PBEsol": {"oxide_edges_nearest_the_defect_in_the_clean_stack_eV": {"valence": -2.52, "conduction": 1.1}, "those_edges_as_the_layer_of_defects_shifts_them_eV": {"valence": -2.5, "conduction": 1.12}, "peaks_that_it_adds_in_that_gap": "none found", "bader_electrons_gained_by_the_electrode": -0.21, "bader_charges": {"N246": -1.53, "Al243": 2.51, "Mo75": 0.64, "Mo72": 0.11, "Mo68": 0.49}, "their_changes_from_the_clean_stack": {"Al243": -0.02, "Mo75": 0.06, "Mo72": 0.14, "Mo68": 0.04}, "spin_on_the_near_atoms_muB": 0.0, "shift_of_the_oxide's_bands_eV_by_distance_from_that_interface": {"4 Å": 0.01, "7 Å": 0.0, "10 Å": -0.01, "12 Å": -0.01, "15 Å": 0.0}}}, "run_times": ["search of the defect's forms with the learned potential PET-MAD (245 atoms): 228 s on 16 vCPUs (AMD EPYC).", "relaxation with r²SCAN, 6 runs (245 atoms): 64 to 480 s each on 16 vCPUs (AMD EPYC, Intel Xeon).", "single point with r²SCAN, 4 runs (245 atoms): 315 to 1,270 s each on 16 vCPUs (AMD EPYC, Intel Xeon).", "relaxations with a learned potential, and not DFT (245 atoms): 7 s on one shared H100.", "single point with HSE06, 2 runs (245 atoms): 140 to 177 s each on one H200.", "single point with LAK, 2 runs (245 atoms): 856 to 1,791 s each on 16 vCPUs (AMD EPYC).", "single point with PBEsol, 2 runs (245 atoms): 399 to 732 s each on 16 vCPUs (AMD EPYC)."]}